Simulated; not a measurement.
{"formula": "AuScSnS3", "space_group": "Cmcm", "property": "Mössbauer parameters", "of": {"nucleus": "197Au"}, "method": {"name": "r²SCAN", "program": "dft", "known_error": "Those of linear gold(I) were 11 to 38% too small, and those of square-planar gold(III) up to 1.9 mm/s off, most of all where the measured one is near zero."}, "notes": ["Spin–orbit coupling is left out, which can move the gradients at and beside Au and Sn. In our tests it moved some heavy elements' by next to nothing, and Bi's in Bi₂Se₃ by over half."], "structure": {"cell": {"a": 3.824, "b": 14.033, "c": 10.025}, "sites": [["Au", "4c", 0, 0.3421, 0.25], ["Sc", "4a", 0, 0, 0], ["Sn", "4c", 0, 0.6839, 0.25], ["S", "4c", 0, 0.0511, 0.25], ["S", "8f", 0, 0.3751, 0.0216]], "relaxed_in": "r²SCAN", "starting_structure": "a calculated one from the Open Quantum Materials Database"}, "values": {"sites": {"Au": {"isomer_shift_mm_per_s": null, "quadrupole_splitting_mm_per_s": -4.45, "Vzz_1e21_V_per_m2": -41.9, "asymmetry": 0.03, "Vzz_axis": "along c (towards a neighbouring S)"}}}, "ground_state": {"method": "r²SCAN", "program": "dft", "energy_above_hull_meV_per_atom": 39, "magnetic_order": "none"}, "notes_on_the_results": {"notes": ["The parameters are for atoms at rest. Velocities are for the γ ray of 77.3 keV. The splitting has the sign of eQVzz, for the ground level's tabulated quadrupole moment Q of +547 mb (Stone, IAEA, INDC(NDS)-0833, 2021).", "At Au the isomer shift comes out as +1.85 mm/s.", "By Löwdin's projections in the DFT code, Au's d orbitals hold 9.62 electrons, and dxy + dx²−y² − (dxz + dyz)/2 − dz² is +0.18, with z along the axis of Vzz. These counts move charge from anions to cations, so they compare only between sites with like neighbours, and to about 0.03 electron. A positive imbalance makes Vzz more positive, but uneven p orbitals, which aren't counted, often outweigh it.", "The isomer shift is against a source in Pt, from the density at the nucleus by a straight line that is fitted to the measured shifts of 12 sites. It misses those by nearly a fifth of their range, so the shift isn't given as a value.", "The remaining notes are on the crystal's structure and ground state.", "The crystal's relaxation began in space group Pnma with 24 atoms in the primitive cell, and ended within 0.03 Å of the higher symmetry of space group Cmcm.", "At its size, the gap in r²SCAN is typically 20 to 40% too narrow, by our tests, and can be under half the real one."]}, "run_times": {"this_property": ["r²SCAN single point with electric field gradients (12 atoms, 144 k-points): 25 s on 4 vCPUs (Intel Xeon).", "r²SCAN single point (12 atoms, 144 k-points): 35 s on 4 vCPUs (Intel Xeon).", "Together these used 4.0 vCPU-minutes."]}}